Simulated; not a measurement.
{"property": "how strain changes a hop's barrier", "host": "rutile SnO2", "formula": "SnO2", "defect": "F on a site of O paired with a vacancy of O", "symbol": "F_O–v_O", "method": "Plane-wave PAW DFT, in a supercell of 120 sites with one k-point away from Γ, Gaussian smearing of 0.01 eV and no symmetry, at 0 K and without vibrations, dispersion or spin–orbit coupling. The starts are the lowest form and the highest saddle of the lowest path for long-range travel that a search with elastic bands had found in r²SCAN, without strain and with an older build. That path keeps the vacancy within 4.7 Å of the guest. r²SCAN relaxed the atoms to 0.005 eV/Å without strain, and to 0.01 at each strain of the series. The saddle, to twice those forces, came from a minimum-mode search that tested its curvature and order once but not its ends, and was mostly followed by relaxations across that mode and our own Newton steps along it. HSE06 and PBEsol each moved the atoms again, without strain. Each method has its own lattice and elastic constants, and its cutoff's middle is 570 eV in r²SCAN, 510 eV in HSE06 and 510 eV in PBEsol. Each relaxed cell was searched for lower electronic states. A strained one starts from the unstrained structure and magnetic order, so another form may come lower under strain. Dipoles come from the stress less the perfect supercell's, averaged over the defect's own symmetry. Charged formation energies have Kumagai and Oba's correction, with r²SCAN's static permittivity and its slope in the strain. Their dipoles take the band edge's own slope, in place of the program's estimated offset. A barrier is a plain difference of energies.", "known_error": "This kind missed its check against measurements. The main methods missed five measured migration volumes, all small, by 93% of their mean size on average. Only one was in a host with a gap, germanium, where r²SCAN has the right sign but over twice the size. No saddle's anisotropy was checked. A migration volume can depend on the supercell's size, mostly in oxides and Ge. In r²SCAN a larger supercell changed 13 of 77 migration volumes by over 10% and 0.5 Å³, with a median of 19% among those. Ten of them were among the 32 in oxides, and two among the five in Ge.", "definitions": "Strain and stress are positive in tension. The conventional cell's a lies along x and its b in the plane of x and y, and tensors are listed as xx, yy, zz, yz, xz and xy. The elastic dipole is minus the formation energy's slope in the strain, with the atoms' chemical potentials fixed. The relaxation volume is that energy's slope in the pressure, where 1 Å³ is 6.24 meV/GPa. It's the crystal's change of volume at a fixed number of sites. An atom's listed neighbours are only its nearest, and may leave out bonds that are over about a tenth longer. So these volumes and the series leave out the new site that a vacancy's atom may take elsewhere, which its formation volume and enthalpy would include. A charged defect's values depend on where its electrons go, and have the Fermi level tied to the valence band's top unless they name the conduction band. Where a strain splits either edge, dipoles and slopes take its mean. The barrier is the saddle's energy over the lowest form's, which needn't lie beside it, and leaves out the defect's formation. The migration dipole is the saddle's less the mean over the lowest form's orientations, and a positive migration volume means that pressure raises the barrier. Under biaxial strain the crystal is a film on the named plane with a free face, and under uniaxial stress a bar along the named direction with free sides, both by linear elasticity. Slopes are for the printed orientation under each equivalent plane or direction. The series takes at each sign the one that lowers the energy most, as if the defect could turn, and does so for the form and the saddle separately, so it gives the easiest copy of this hop, which needn't be enough for long-range travel. The barrier's slopes hold only while a strain splits the lowest form's orientations by less than kT.", "notes": ["The guest and the vacancy have formal charges of one sign, so the pair may not stay together.", "Another saddle on the path lay within 0.15 eV of this one, and could become the highest under strain.", "Another form lay within 0.15 eV of the lowest, and could fall below it under strain.", "At the charge +3: In the search this pair lay above its separated parts at every Fermi level, so it isn't bound, and would last only while they can't move.", "This charge needn't be the stable one at a given Fermi level."], "host_crystal": {"space_group": "P4_2/mnm", "a_b_c_Å": {"r²SCAN": [4.76, 4.76, 3.201], "HSE06": [4.755, 4.755, 3.188], "PBEsol": [4.769, 4.769, 3.212]}, "volume_per_atom_Å3": {"r²SCAN": 12.08, "HSE06": 12.01, "PBEsol": 12.18}, "bulk_modulus_GPa": {"r²SCAN": 203, "HSE06": 206, "PBEsol": 187}, "elastic_constants_in_r²SCAN_GPa": {"C11": 255, "C12": 174, "C13": 152, "C33": 437, "C44": 100, "C66": 205}, "band_gap_eV": {"r²SCAN": 1.78, "HSE06": 2.94, "PBEsol": 0.92}, "gap_under_pressure_meV_per_GPa": {"r²SCAN": 53.5, "HSE06": 55.0, "PBEsol": 53.6}}, "lowest_form": {"charge": 3, "net_spin_μB": 0, "structure_in_r²SCAN": {"point_group_within_0.1_Å": "m", "in_words": "One F has 3 Sn at 2.17 to 2.19 Å and 1 O at 2.60 Å, and lies on a site of O, which in the perfect crystal has 3 neighbours at a mean 2.06 Å. A site of O, which in the perfect crystal has 3 neighbours at a mean 2.06 Å, is empty, with 3 Sn at 2.28 to 2.32 Å from its middle.", "nearest_atoms_Å": ["F -0.95 1.45 0.00", "Sn -2.48 -0.10 0.00", "Sn 0.07 2.45 -1.66", "Sn 0.07 2.45 1.66", "Sn -0.09 -2.49 -1.74", "Sn -0.09 -2.49 1.74", "Sn 2.58 0.20 0.00", "O 0.93 3.25 0.00"]}, "Bader_charges_and_volumes_in_r²SCAN": "F -0.79 e and 11.8 Å³; the perfect host's O -1.31 e and 13.2 Å³; the perfect host's Sn +2.63 e and 9.9 Å³", "elastic_dipole_eV": {"r²SCAN": [1.0, 1.3, 9.4, 0.0, 0.0, 13.8], "HSE06": [1.8, 2.1, 9.6, 0.0, 0.0, 15.0], "PBEsol": [1.1, 1.3, 9.0, 0.0, 0.0, 13.3]}, "relaxation_volume_Å3": {"r²SCAN": 2.1, "HSE06": 2.5, "PBEsol": 2.1}, "relaxation_volume_with_the_Fermi_level_at_the_conduction_band_Å3": {"r²SCAN": 27.8, "HSE06": 29.0, "PBEsol": 27.9}}, "saddle": {"charge": 3, "net_spin_μB": 0, "structure_in_r²SCAN": {"point_group_within_0.1_Å": "1", "in_words": "One F has 3 Sn at 2.12 to 2.19 Å and 1 O at 2.50 Å, and lies 0.24 Å from a site of O, which in the perfect crystal has 3 neighbours at a mean 2.06 Å. One O lies between the sites, with 1 Sn at 2.00 Å and 1 Sn at 2.18 Å. A site of O, which in the perfect crystal has 3 neighbours at a mean 2.06 Å, is empty, with 3 Sn at 2.04 to 2.29 Å from its middle. A site of O, which in the perfect crystal has 3 neighbours at a mean 2.06 Å, is empty, with 3 Sn at 2.20 to 2.25 Å from its middle.", "nearest_atoms_Å": ["O -0.21 0.08 0.37", "F 0.91 0.08 -1.86", "Sn -0.60 -1.45 1.59", "Sn 1.66 1.11 -0.07", "Sn 1.87 1.24 -3.35", "Sn -0.56 -1.47 -1.69", "Sn -3.10 1.28 -0.04", "Sn 1.86 1.26 3.29"]}, "Bader_charges_and_volumes_in_r²SCAN": "F -0.79 e and 11.2 Å³; O -1.24 e and 15.3 Å³", "elastic_dipole_eV": {"r²SCAN": [-2.8, 3.7, 9.7, 0.9, -1.7, -1.2], "HSE06": [-2.1, 4.5, 9.6, 0.8, -1.8, -1.3], "PBEsol": [-2.3, 3.3, 9.5, 1.0, -1.4, -1.0]}, "relaxation_volume_Å3": {"r²SCAN": 1.7, "HSE06": 2.0, "PBEsol": 1.7}, "relaxation_volume_with_the_Fermi_level_at_the_conduction_band_Å3": {"r²SCAN": 27.4, "HSE06": 28.5, "PBEsol": 27.5}}, "hop": {"largest_moves_between_its_ends": "O by (2.2, 0.5, 1.5) Å", "barrier_eV": {"r²SCAN": 1.5, "HSE06": 1.54, "PBEsol": 1.36}, "migration_dipole_eV": {"r²SCAN": [-4.0, 2.6, 0.4, 0.9, -1.7, -1.2], "HSE06": [-4.1, 2.5, 0.0, 0.8, -1.8, -1.3], "PBEsol": [-3.5, 2.1, 0.5, 1.0, -1.4, -1.0]}, "migration_volume_Å3": {"r²SCAN": -0.4, "HSE06": -0.5, "PBEsol": -0.4}, "slopes_of_the_barrier": {"meV_per_%_of_biaxial_strain": {"(0 0 1)": {"r²SCAN": 16, "HSE06": 16, "PBEsol": 17}}, "meV_per_%_of_strain_under_uniaxial_stress": {"[1 0 0]": {"r²SCAN": 56, "HSE06": 56, "PBEsol": 48}, "[0 1 0]": {"r²SCAN": -49, "HSE06": -49, "PBEsol": -42}}}, "classical_rates_with_an_assumed_prefactor_of_1e13_per_s": {"at_400_°C": {"log10_of_hops_per_s": {"r²SCAN": 1.8, "HSE06": 1.5, "PBEsol": 2.8}, "factor_at_1_GPa_of_pressure": {"r²SCAN": 1.0, "HSE06": 1.1, "PBEsol": 1.0}, "range_of_the_methods_in_decades": 1.3}}}, "agreement_of_the_methods": "Each of the defect's volumes and slopes has 3 methods. Of the 8 that aren't close to zero, they agree on every sign, and their range is a median 14% of the largest size.", "series_in_r²SCAN": {"hydrostatic_pressure": {"volume_change_%": [-1.5, 0.0, 1.5], "pressure_GPa": [3.18, 0.0, -2.92], "lowest_form": {"mean_distance_from_F_to_its_3_nearest_Sn_Å": [2.174, 2.187, 2.2], "mean_distance_from_an_empty_site_of_O_to_its_neighbours_Å": [2.273, 2.293, 2.312]}, "saddle": {"mean_distance_from_F_to_its_3_nearest_Sn_Å": [2.144, 2.152, 2.16], "mean_distance_from_an_empty_site_of_O_to_its_neighbours_less_any_that_has_left_its_site_Å": [2.179, 2.196, 2.212]}, "barrier_eV": [1.487, 1.495, 1.502]}, "biaxial_strain_on_(0 0 1)": {"strain_%": [-2.0, -1.0, 0.0, 1.0, 2.0], "stress_GPa": [-6.9, -3.34, 0.0, 3.11, 6.0], "volume_change_per_unit_strain": 1.31, "lowest_form": {"mean_distance_from_F_to_its_3_nearest_Sn_Å": [2.168, 2.177, 2.187, 2.197, 2.208], "mean_distance_from_an_empty_site_of_O_to_its_neighbours_Å": [2.261, 2.277, 2.293, 2.309, 2.324]}, "saddle": {"mean_distance_from_F_to_its_3_nearest_Sn_Å": [2.142, 2.146, 2.152, 2.158, 2.164], "mean_distance_from_an_empty_site_of_O_to_its_neighbours_less_any_that_has_left_its_site_Å": [2.166, 2.18, 2.196, 2.21, 2.224]}, "barrier_eV": [1.448, 1.476, 1.495, 1.509, 1.52]}, "uniaxial_stress_along_[1 0 0]_unless_another_is_named": {"strain_%": [-1.0, 0.0, 1.0], "stress_GPa": [-1.27, 0.0, 1.29], "volume_change_per_unit_strain": 0.26, "lowest_form": {"direction": ["[1 0 0]", null, "[0 1 0]"], "mean_distance_from_F_to_its_3_nearest_Sn_Å": [2.185, 2.187, 2.189], "mean_distance_from_an_empty_site_of_O_to_its_neighbours_Å": [2.29, 2.293, 2.296]}, "saddle": {"direction": ["[1 0 0]", null, "[0 1 0]"], "mean_distance_from_F_to_its_3_nearest_Sn_Å": [2.15, 2.152, 2.153], "mean_distance_from_an_empty_site_of_O_to_its_neighbours_less_any_that_has_left_its_site_Å": [2.191, 2.196, 2.196]}, "barrier_eV": [1.442, 1.495, 1.45]}}, "run_times": ["r²SCAN relaxation and search for lower states of the perfect supercell, in the DFT code (120 atoms): 69 s on 8 vCPUs (AMD EPYC).", "r²SCAN relaxation and search for lower states, in the DFT code (119 atoms): 83 s on 8 vCPUs (AMD EPYC).", "r²SCAN relaxations and searches for lower states under strain of the perfect supercell, in the DFT code, 4 runs (120 atoms): 148 to 257 s each on 8 vCPUs (AMD EPYC, Intel Xeon).", "r²SCAN relaxations and searches for lower states under strain, in the DFT code (119 atoms): 736 s on 8 vCPUs (AMD EPYC).", "r²SCAN saddle search and search for lower states, in the DFT code (119 atoms): 328 s on 8 vCPUs (AMD EPYC).", "r²SCAN saddle searches and searches for lower states under strain, in the DFT code (119 atoms): 1,090 s on 8 vCPUs (AMD EPYC).", "HSE06 relaxation and search for lower states of the perfect supercell, in the DFT code (120 atoms): 27 s on one H200.", "HSE06 relaxation and search for lower states, in the DFT code (119 atoms): 28 s on one H100.", "HSE06 saddle search and search for lower states, in the DFT code (119 atoms): 27 s on one H100.", "PBEsol relaxation and search for lower states of the perfect supercell, in the DFT code (120 atoms): 44 s on 8 vCPUs (AMD EPYC).", "PBEsol relaxation and search for lower states, in the DFT code (119 atoms): 76 s on 8 vCPUs (AMD EPYC).", "PBEsol saddle search and search for lower states, in the DFT code (119 atoms): 94 s on 8 vCPUs (AMD EPYC)."]}